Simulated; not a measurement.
{"formula": "CrWF6", "space_group": "R-3", "property": "magnetocrystalline anisotropy and orbital moments", "method": {"name": "r²SCAN with spin–orbit coupling, in the projected form, by second variation, without the spins' canting", "program": "dft", "known_error": "On insulators with first-row d³ or high-spin d⁵ ions in our tests, it missed the measured anisotropy by up to 0.35 meV per magnetic atom. On eight of those in the DFT code, second variation missed by up to 0.13 meV, which was half of that crystal's measured value, and gave the wrong sign for one with a tiny anisotropy. r²SCAN has no unique form for spins that can tilt. On 60 random magnets with small cells, in the DFT code but with older PAW data and coarser k-meshes, the spin–orbit part in its multicollinear form, which we trust less, differed from the projected form's by a median of 21%, and had the other sign for 6."}, "notes": ["These values belong to the calculated collinear order, which may well not be the real one, and another order would have others.", "In the calculated order, spins are opposed in all of the Cr–W pairs at 3.74 Å and in none of the Cr–Cr pairs at 5.07 Å. The real crystal's pattern can be another.", "With so heavy an element, second variation can be a third off a self-consistent result.", "With 4d and 5d ions we have set three insulators against measurements, whose sizes are uncertain by a factor of two or three. For SrRu₂O₆ and NaOsO₃ r²SCAN gave the measured easy axis, but a smaller size, by up to about five times, or fifteen with canting left out. For (NH₄)₂ReF₆, with rubidium standing in for its ammonium, it gave about twice the size that a powder's susceptibility suggests, and the other sign.", "The anisotropy is for 0 K, and includes the dipolar energy. We haven't tested the orbital moments against measurements.", "The remaining notes are on the crystal's structure and ground state.", "The gap in r²SCAN+U may be too narrow, but a U on Mo or W can also open a gap in a crystal that is really a metal.", "The magnetic orders were compared without spin–orbit coupling, which is strong on W, and can change which is lowest.", "r²SCAN+U can choose the wrong magnetic order, or give one to a crystal that really has none."], "caution": "The crystal's structure or ground state is in some doubt; see the notes after the results.", "values": {"anisotropy_constant_MJ_per_m3": -4.64, "anisotropy_energy_meV_per_magnetic_atom": -1.5, "easy_plane_at_right_angles_to": "[0.07 0.10 1]", "direction_is_clear_of_the_known_error": false, "orbital_moments_μB": {"spins along [0.07 0.10 1]": {"Cr": -0.015, "W": -0.246, "F": 0.003}, "spins along [0.88 1 −0.01]": {"Cr": -0.015, "W": -0.257, "F": 0.003}}}, "structure": {"cell": {"a": 5.065, "c": 13.953}, "sites": [["Cr", "3a", 0, 0, 0], ["W", "3b", 0, 0, 0.5], ["F", "18f", 0.0159, 0.3715, 0.7463]], "relaxed_in": "r²SCAN+U (U = 1 eV on Cr and 3 eV on W)", "starting_structure": "a calculated one from the Open Quantum Materials Database"}, "ground_state": {"method": "r²SCAN+U", "program": "dft", "energy_above_hull_meV_per_atom": 0, "magnetic_order": "ferrimagnetic", "kind_of_order_is_decided_in_this_method": false}, "notes_on_the_results": {"notes": ["Spin–orbit coupling is added to the collinear state by second variation. In r²SCAN the spin moments within atomic spheres are Cr 2.30, W −1.47 μB. This calculation leaves out the U, so its moments and gap differ from the ground state's. The magnetic atoms are taken to be those of Cr and W. Without spin–orbit coupling, and on a rough k-mesh, the gap is about 1.1 eV.", "The spins come out lying in the plane at right angles to [0.07 0.10 1]. Along [0.07 0.10 1] they cost 1.50 meV per magnetic atom more, so K = −4.64 MJ/m³, to within about 0.01 from the k-points and their smearing.", "In meV per magnetic atom, the energy along [0.88 1 −0.01] less that along [0.07 0.10 1] is made of −1.49 from spin–orbit coupling in second variation and −0.01 from the dipolar fields between the atoms (without a sample's shape). Half the change in each element's spin–orbit energy is Cr +0.04, W −1.60, F −0.01. That splits what two elements cause together equally between them, and would add up to the first part if second order were exact.", "Orbital moments are means over a site's atoms, projected on orthogonalised (Löwdin) atomic orbitals, in second variation, and positive where parallel to the atom's spin.", "The dipolar part is summed over the spin density of the run without spin–orbit coupling. It leaves out each atom's field on itself, taking an atom to be all the points that lie nearest to it.", "In its projected form, r²SCAN sees the spin density only along the direction that is being tested, so a tilt of the spins away from that direction has no exchange field. Symmetry lets the spins cant when they lie along some of these directions. The projected form leaves out the energy of that canting, which can exceed the whole anisotropy, and reverse its sign. Second variation in the multicollinear form, which includes canting but can also give an ion a false anisotropy, above all one of spin ½, doesn't hold here, since the spins respond too strongly in it.", "The finest k-mesh has 864 points, with a smearing of 0.05 eV. The directions are compared by their free energies at that smearing. The PAW data and the cutoff, of 627 eV, are the defaults of the DFT code.", "The remaining notes are on the crystal's structure and ground state.", "The crystal's relaxation began in space group P-1 with 8 atoms in the primitive cell, and ended within 0.03 Å of the higher symmetry of space group R-3.", "The magnetic order is undecided, since the lowest states are too close to rank with confidence."]}, "run_times": {"this_property": ["r²SCAN single point (8 atoms, 108 k-points, spin-polarised): 15 s on 4 vCPUs (Intel Xeon).", "NumPy and SciPy, dipolar sum over the spin density: 3 s on 4 vCPUs (Intel Xeon).", "r²SCAN single point with force-theorem magnetic anisotropy, continued from the converged state, 2 runs (8 atoms, 108 k-points, 864-point k-mesh for the non-self-consistent bands, spin-polarised): 1.8 to 2.3 min each on 4 vCPUs (Intel Xeon).", "Together these used 18 vCPU-minutes."]}}